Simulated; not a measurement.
{"formula": "V2CrAl", "space_group": "P4/mmm", "property": "electric field gradients and quadrupole couplings", "method": {"name": "r²SCAN", "program": "dft", "known_error": "In our tests on 74 crystals, none a known magnet or with a U, 83 quadrupole couplings lay typically 10% from the measured ones, but small ones can be far off, and in four salts with nearly degenerate d orbitals Fe's Mössbauer splittings were mostly 1.6 to 3 times too large."}, "notes": ["The gradients are for atoms at rest. Vzz is the tensor's principal value of largest size. A coupling is the size of eQVzz/h, for the isotope's tabulated quadrupole moment Q (Stone, IAEA, INDC(NDS)-0833, 2021).", "The gradients are those of the magnetic state, whose order, uneven filling of the orbitals or slight distortion can give a site a gradient or an asymmetry that the structure's symmetry forbids. Where it makes a site's atoms differ, the largest is given. An NQR line leaves out the hyperfine field of that order, which would split it.", "The remaining notes are on the crystal's structure and ground state.", "r²SCAN puts the magnetic metals Cr, Fe and Co too low in energy beside many of their compounds, so one that has been made can seem unstable, most of all where that element is among its competing phases.", "r²SCAN can give a metal moments that are too large, or that the real one lacks, and can choose the wrong order.", "r²SCAN's large moments on V made several metals' volumes over 5% too large in our tests."], "caution": "Some of these results are doubtful; see the notes after them.", "structure": {"cell": {"a": 3.085, "c": 5.811}, "sites": [["V", "2g", 0, 0, 0.2311], ["Cr", "1c", 0.5, 0.5, 0], ["Al", "1d", 0.5, 0.5, 0.5]], "relaxed_in": "r²SCAN", "starting_structure": "a calculated one from the Alexandria database"}, "values": {"sites": {"V": {"Vzz_1e21_V_per_m2": -0.61, "asymmetry": 0.0, "isotope": "51V", "quadrupole_coupling_size_MHz": 0.767, "highest_NQR_line_MHz": 0.164}, "Cr": {"Vzz_1e21_V_per_m2": 2.54, "asymmetry": 0.0, "isotope": "53Cr", "quadrupole_coupling_size_MHz": 9.2, "highest_NQR_line_MHz": 4.6}, "Al": {"Vzz_1e21_V_per_m2": -1.16, "asymmetry": 0.0, "Vzz_axis": "along c (towards a neighbouring Cr)", "isotope": "27Al", "quadrupole_coupling_size_MHz": 4.12, "highest_NQR_line_MHz": 1.24}}}, "ground_state": {"method": "r²SCAN", "program": "dft", "energy_above_hull_meV_per_atom": 102, "magnetic_order": "antiferromagnetic"}, "notes_on_the_results": {"notes": ["By Löwdin's projections, Al's p orbital along the axis of Vzz holds 0.96 electrons, and the two across it 0.84 each on average. These counts move charge from anions to cations, so they compare only between sites with like neighbours, and to about 0.03 electron. In our tests an imbalance of under 0.2 electron followed the gradient poorly.", "At V and Cr, a coarser mesh of k-points may change the gradient by up to a quarter, or by 0.04 × 10²¹ V/m² where it is small."]}, "run_times": {"this_property": ["r²SCAN single point with electric field gradients, 2 runs (8 atoms, spin-polarised): 20 s (1,734 k-points) and 35 s (3,380 k-points) on 16 vCPUs (AMD EPYC).", "r²SCAN single point (8 atoms, 1,936 k-points, spin-polarised): 32 s on 16 vCPUs (AMD EPYC).", "Together these used 23 vCPU-minutes."]}}